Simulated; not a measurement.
{"formula": "Ta2Nb8Rh", "space_group": "C2/m", "property": "relaxed structure and formation energy", "method": {"name": "r²SCAN", "program": "dft", "known_error": "On alloys and other crystals with few anions or none in our tests, it missed measured formation enthalpies by 0.05 eV per atom and volumes by 1.5% on average. Its competing phases and elements may have used any of our builds. Put on one zero, their energies agreed within 0.13 meV per atom in nine of ten, but about one magnetic run in fifty ended in another state."}, "notes": ["A learned potential took the relaxation's first steps, and DFT finished it. No distortion of lower symmetry was looked for, except any that an order of spins or orbitals brings, so the crystal may be unstable against one.", "The values with spin–orbit coupling rest on a further run, with no atom moved. All the others leave it out.", "The hull is built from a list of measured and predicted phases of these elements, in the same method. Most of those were relaxed by a learned potential and then loosely by DFT, which in a few left the potential's cell as it was.", "In our tests the cohesive energies of 22 transition metals missed by 0.4 eV per atom on average, and a compound carries its elements' errors in proportion.", "The states at the Fermi level are averaged over about 0.1 eV.", "A label such as Nb1 counts that element's sites, in the structure's order.", "The formation energy is relative to bcc Ta, bcc Nb and fcc Rh.", "Our list of phases has no other structure of this formula, so none was compared."], "structure": {"cell": {"a": 15.209, "b": 4.67, "c": 5.434, "beta": 90.28}, "sites": [["Ta", "4i", 0.3645, 0, 0.1825], ["Nb", "4i", 0.0895, 0, 0.5501], ["Nb", "4i", 0.1807, 0, 0.0927], ["Nb", "4i", 0.2732, 0, 0.6381], ["Nb", "4i", 0.4549, 0, 0.7266], ["Rh", "2a", 0, 0, 0]], "relaxed_in": "r²SCAN", "before_relaxation": {"source": "a calculated one from the Alexandria database", "space_group": "C2/m", "cell": {"a": 15.295, "b": 4.688, "c": 5.483, "beta": 90.21}, "sites": [["Ta", "4i", 0.3644, 0, 0.1828], ["Nb", "4i", 0.0899, 0, 0.5503], ["Nb", "4i", 0.1808, 0, 0.0922], ["Nb", "4i", 0.2732, 0, 0.6379], ["Nb", "4i", 0.4549, 0, 0.7265], ["Rh", "2a", 0, 0, 0]]}}, "values": {"formation_energy_eV_per_atom": -0.101, "energy_above_hull_meV_per_atom": 40, "cohesive_energy_eV_per_atom": 6.72, "band_gap_eV": 0.0, "states_at_fermi_level_per_eV_per_atom": 0.96, "unenhanced_sommerfeld_coefficient_mJ_per_K2_per_mol_of_atoms": 2.26, "density_g_per_cm3": 10.39, "volume_Å3_per_atom": 17.54, "magnetic_order": "none", "formation_energy_with_spin_orbit_eV_per_atom": -0.102, "band_gap_with_spin_orbit_eV": 0.0, "states_at_fermi_level_with_spin_orbit_per_eV_per_atom": 0.96, "dimensions_of_bonding": 3, "is_polar": false, "nearest_neighbours_Å": {"Nb–Nb": 2.77, "Nb–Rh": 2.79, "Ta–Nb": 2.79}, "neighbours": {"Ta": "12 Nb (8 at 2.79 to 2.86 and 4 at 3.25 to 3.29 Å) and 2 Rh at 3.27 Å", "Nb1": "10 Nb (5 at 2.77 to 2.86 and 5 at 3.25 to 3.30 Å), 2 Rh at 2.80 and 3.28 Å and 2 Ta at 2.84 Å", "Nb2": "1 Rh at 2.79 Å, 3 Ta (1 at 2.84 and 2 at 2.86 Å) and 10 Nb (4 at 2.84 to 2.85 and 6 at 3.25 to 3.31 Å)", "Nb3": "10 Nb (7 at 2.80 to 2.86 and 3 at 3.27 to 3.30 Å) and 4 Ta (1 at 2.84, 1 at 3.26 and 2 at 3.29 Å)", "Nb4": "3 Ta (1 at 2.79, 1 at 2.84 and 1 at 3.25 Å), 9 Nb (4 at 2.80 to 2.86 and 5 at 3.25 to 3.27 Å) and 2 Rh at 2.85 Å", "Rh": "10 Nb (8 at 2.79 to 2.85 and 2 at 3.28 Å) and 4 Ta at 3.27 Å"}, "lowest_mixture_of_other_formulas": [{"formula": "Nb15Rh", "space_group": "Pm-3m", "share_of_atoms": 0.416, "formation_energy_eV_per_atom": -0.09, "structure_is_by_analogy": true}, {"formula": "Ta4Nb4Rh", "space_group": "I4/mmm", "share_of_atoms": 0.409, "formation_energy_eV_per_atom": -0.186, "structure_is_from": "Alexandria"}, {"formula": "Nb8Rh", "space_group": "I4/mmm", "share_of_atoms": 0.175, "formation_energy_eV_per_atom": -0.157, "structure_is_from": "OQMD"}], "energy_above_that_mixture_meV_per_atom": 40}, "notes_on_the_results": {"notes": ["No lower state came from starting with parallel or opposed spins."]}, "run_times": {"relaxation_and_ground_state": ["The learned potential PET-MAD, first guess at the structure, which DFT may not use (11 atoms): 15 s on 4 vCPUs (AMD EPYC).", "r²SCAN single point, 2 runs (11 atoms): 13 s (192 k-points, light settings) and 18 s (60 k-points, spin-polarised) on 4 vCPUs (AMD EPYC).", "r²SCAN single point, 20 runs (11 atoms): from 8 s to 15 s (both of those: 192 k-points, spin-polarised, light settings) on 16 vCPUs (AMD EPYC), summing to 3.9 min.", "r²SCAN relaxation, 2 runs (11 atoms): 16 s (192 k-points, 7 steps) and 20 s (480 k-points, 5 steps) on 16 vCPUs (AMD EPYC).", "r²SCAN single point with band energies (11 atoms, 240 k-points, bands at 320 k-points): 15 s on 16 vCPUs (AMD EPYC).", "r²SCAN single point with density of states (11 atoms, 96 k-points, 768-point k-mesh for the density of states): 10 s on 16 vCPUs (AMD EPYC).", "r²SCAN+SOC single point with density of states (11 atoms, 96 k-points, 768-point k-mesh for the density of states): 38 s on 16 vCPUs (AMD EPYC).", "Together these used 91 vCPU-minutes."]}}